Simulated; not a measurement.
{"formula": "NaF", "space_group": "Fm-3m", "property": "the gap in a hybrid made for molecules, with unscreened exchange at long range", "method": {"name": "a long-range corrected hybrid, starting from the crystal as relaxed in r²SCAN", "program": "dft", "settings": {"hybrid": "LC-wPBE"}, "run_in": "LC-ωPBE", "as_run": ["The DFT code calculated the crystal as relaxed in r²SCAN, with no atom moved, in LC-ωPBE, which has no exact exchange at short range and 100% at long range, on PBE."], "in_general": "CAM-B3LYP (Yanai et al., 2004) and LC-ωPBE (Vydrov and Scuseria, 2006) lack a crystal's screening. Spin–orbit coupling and zero-point motion are left out. Allowing for those, in our tests CAM-B3LYP's gaps were 1 to 3 eV too wide in semiconductors and main-group oxides, and LC-ωPBE's 4 to 5, reaching 5 and 7 with partly filled d shells. CAM-B3LYP was within about 1 eV in alkali halides and alkaline-earth fluorides. The DFT code gives the levels and the moments. Our own scripts find the band edges, taking levels between the k-mesh's points from a like hybrid of shorter range."}, "notes": ["The DFT code calculated the crystal as relaxed in r²SCAN, with no atom moved, in LC-ωPBE, which has no exact exchange at short range and 100% at long range, on PBE."], "structure": {"cell": {"a": 4.594}, "sites": [["Na", "4a", 0, 0, 0], ["F", "4b", 0.5, 0.5, 0.5]], "relaxed_in": "r²SCAN", "starting_structure": "a measured one from the Crystallography Open Database"}, "values": {"band_gap_by_LC-ωPBE_in_eV": 14.43}, "notes_on_the_results": {"notes": ["Band gap (LC-ωPBE): 14.43 eV, direct, at Γ. r²SCAN's own gap is 7.28 eV, and direct."]}, "run_times": {"this_calculation": ["LC-ωPBE single point (2 atoms, 6×6×6 k-mesh): 2 s on 16 vCPUs (Intel Xeon)."]}}